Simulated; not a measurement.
{"formula": "NiPd3Si4", "space_group": "P2_1/m", "property": "electron–phonon coupling and superconductivity", "method": {"name": "Harmonic phonons and their coupling to the electrons by linear response in r²SCAN, without spin–orbit coupling, and then the isotropic Eliashberg equations, with an assumed μ* of 0.13, the conventional value (arXiv:cond-mat/9604124), which we take at the phonons' root mean square energy", "program": "dft", "known_error": "In our tests on 39 superconductors it gave 0.3 to 5.5 times the measured transition temperature, and typically 1.3 times, on 20 its λ was typically 1.5 times the value inferred from experiment, and a few metals that hardly superconduct, or don't, got transitions of up to 12 K."}, "notes": ["The mesh of phonons stands for a supercell 12 Å wide. The electrons' smearing of 0.4 eV, with which the phonons were calculated, can hide a weak charge-density wave. For the sums over the Fermi surface, the phonons and their coupling were interpolated onto a much denser mesh.", "The anisotropic transition temperature is from equations that let the gap vary over the Fermi surface, and follow the density of states away from the Fermi level.", "A transition temperature of zero means that none was found down to 0.1 K."], "caution": "Some of these results are doubtful; see the notes after them.", "values": {"electron_phonon_coupling_lambda": 0.35, "lambda_by_the_element_that_moves": {"Ni": 0.05, "Pd": 0.19, "Si": 0.11}, "three_lowest_branches_share_of_lambda_percent": 17, "most_strongly_coupled_share_of_the_zone_that_gives_half_of_lambda_percent": 44, "superconducting_temperature_K": 0.0, "superconducting_temperature_at_other_mu_star_K": {"0.10": 0.3, "0.16": 0}, "superconducting_temperature_anisotropic_K": 0.18, "sommerfeld_coefficient_with_phonon_enhancement_mJ_per_K2_per_mol_of_formula_units": 6.6, "states_of_both_spins_at_fermi_level_per_eV_per_atom": 0.26, "plasma_energy_eV": 5.1, "root_mean_square_fermi_speed_1e6_m_per_s": 0.73, "coupling_weighted_logarithmic_mean_phonon_energy_meV": 18, "coupling_weighted_root_mean_square_phonon_energy_meV": 23, "lambda_times_mean_square_phonon_energy_meV2": 190, "phonon_energy_below_which_half_of_lambda_lies_meV": 17, "highest_phonon_energy_meV": 51}, "structure": {"cell": {"a": 5.471, "b": 3.431, "c": 12.009, "beta": 90.19}, "sites": [["Ni", "2e", 0.0029, 0.25, 0.1501], ["Pd", "2e", 0.0065, 0.25, 0.6601], ["Pd", "2e", 0.501, 0.25, 0.0936], ["Pd", "2e", 0.5048, 0.25, 0.5995], ["Si", "2e", 0.1565, 0.25, 0.9619], ["Si", "2e", 0.1767, 0.25, 0.463], ["Si", "2e", 0.6821, 0.25, 0.2787], ["Si", "2e", 0.6971, 0.25, 0.7975]], "relaxed_in": "r²SCAN", "starting_structure": "an ordered model of a disordered alloy, made by putting other elements into a structure from the Materials Project or the Crystallography Open Database and relaxing it with the learned potential PET-OMat"}, "ground_state": {"method": "r²SCAN", "program": "dft", "energy_above_hull_meV_per_atom": 37, "magnetic_order": "none"}, "notes_on_the_results": {"notes": ["With an eighth of the points on the mesh for the Fermi surface, λ comes out 3% lower. The full mesh's density of states is within 3% of the converged one. The phonons' own mesh wasn't refined. At q = (0, 0, 0.5), q = (0, 0.5, 0.5), q = (0.5, 0, −0.5) and q = (0.5, 0.5, −0.5) in the reciprocal axes of the cell that is given, where a distortion would double the primitive cell, the phonons are merely interpolated, so an instability there could be missed."]}, "run_times": {"this_property": ["r²SCAN single point (16 atoms, 48 k-points): 13 s on 4 vCPUs (AMD EPYC).", "r²SCAN single point (16 atoms, 396 k-points): 18 s on 16 vCPUs (AMD EPYC).", "r²SCAN relaxation (16 atoms, 160 k-points, 6 steps): 13 s on 16 vCPUs (AMD EPYC).", "r²SCAN DFPT electron–phonon coupling with its ground state, Boltzmann resistivity and Eliashberg equations (16 atoms, 216 k-points, 8-point q-mesh, 4,096-point fine k- and q-mesh): 11 h on 60 vCPUs (Intel Xeon).", "Together these used 636 vCPU-hours."]}}